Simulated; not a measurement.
{"material": "amorphous SiO₂/largely crystalline HfO₂ with an oxide layer of 75% Yb and 25% Sr", "family": "dipole layers between amorphous silica and largely crystalline hafnia", "design": {"dopant": "Yb", "codopant": "Sr", "share": 25}, "added_cations_1e14_per_cm2": {"Sr": 1.81, "Yb": 5.44}, "method": "Learned potentials made this structure. NEP89 quenched the two films, and PET-MAD relaxed them, and then, with every mass set to 25 u, melted the middle of the stack at 5000 K, held it at 3200 K for 4.5 ps, cooled it to 1400 K in 9 ps and then to 100 K, and relaxed it. r²SCAN in VASP at 420 eV (PAW, Γ point, dipole correction) then relaxed it for up to 12 steps, towards 0.12 eV/Å. Atoms tagged 0 stayed where the potentials put them, and those tagged 2 moved as one body. A threshold shift is the vacuum step of a blank, which is the same stack with a layer of HfO₂, less this stack's. The learned potential is poor for open 4f shells, so it melted Lu in place of Yb, and only the DFT relaxation tells the two apart. There Yb is trivalent, with its 4f electrons held in the core, so their levels are left out of the gap. Our DFT code has no PAW file of Eu, Gd or Yb with 4f in the core, so VASP calculated these cells. The undoped ones are our DFT code's.", "check_against_measurements": "This method missed its check: for six elements, differences between mean shifts were 0.32 V off, where 0.25 was allowed and predicting no change gives 0.44. That supports a large change's direction, and not its size. The other quantities are unchecked. Measured with Sr alone, in other stacks: the most negative of five caps of unknown dose (Kirsch et al., Applied Physics Letters, 2008), whose shifts were 0.25 to 0.6 V in size (Sivasubramani et al., VLSI Symposium 2007). No measured shift was compared for Yb.", "limits": "There is no silicon channel, gate metal or fixed charge, and the layer was put at the interface by hand. The potentials have no explicit long-range electrostatics. PET-MAD's energies favour large dipoles more than r²SCAN's do, so it probably exaggerates differences between layers. The slab's free faces can set its gap. The melt's height is fixed by an assumed volume for each oxide, which the added thickness mostly repeats.", "note": "This is one small glass. Its step scatters from glass to glass by 0.6 to 1.2 V, depending on the layer, so only the mean of many is a prediction. A state's shares are of its weight inside VASP's PAW spheres, and another division would give other shares.", "zero_of_the_shifts": "The blank only adds HfO₂ to HfO₂, which should shift nothing, yet its vacuum step lies 0.26 ± 0.05 V from that of the stack with no layer, for an unknown cause. So the zero of these shifts is unsure by about that much, and those from the blank were mostly more negative than the measured ones.", "threshold_shift_of_all_cells_V": {"mean": -0.468, "standard_error": 0.078, "cells": 127, "mean_from_the_stack_with_no_layer": -0.205}, "r2SCAN": {"vacuum_step_hafnia_less_silica_eV": 0.549, "slab_gap_eV": 3.215, "highest_filled_state_shares": {"O": 0.94, "Si": 0.0, "Hf": 0.06, "Yb": 0.0, "Sr": 0.0}, "lowest_empty_state_shares": {"O": 0.62, "Si": 0.36, "Hf": 0.0, "Yb": 0.01, "Sr": 0.01}, "threshold_shift_V": -2.094, "largest_force_left_eV_per_angstrom": 0.093, "dopants": {"Sr": {"effective_coordination_number": 5.18, "oxygen_bond_angstrom": 2.594, "share_of_its_oxygens_on_Si": 0.86, "share_of_its_oxygens_on_Hf": 0.21}, "Yb": {"effective_coordination_number": 5.37, "oxygen_bond_angstrom": 2.215, "share_of_its_oxygens_on_Si": 0.33, "share_of_its_oxygens_on_Hf": 0.74}}, "Si_O_Si_bridges": 41, "oxygens_on_one_Si": 13, "O_O_bonds": 0}, "structure_from_the_learned_potentials": {"cell_angstrom": [10.5, 10.5, 29.0], "elements": "O Si Si Si O O O Si O O O O O O O Si O O Si Si O O Si O O Si O O Si O Si O Si O Si O O O Si O O O O O Si Si O O O Si O O O O Si O O Si O O O O O Si O Si O Si Si Si O O O O O Hf O Hf O O Hf Hf Hf Hf Hf O O O Hf O O O O Hf O Hf O O O O O O O O O O O O O Hf O Hf Hf O Hf Hf O O O O Hf Hf O O O Hf O O Hf O Hf Hf Hf O O O Hf O O O O Hf O O Yb Yb Yb Sr O O Yb Sr Yb O O Yb O O O O O O O", "tags": "1110101001101010110001001000111010000111111011110110101010000101001110101111211111112121212222212212122212221221222111112111222111222211221221211111111111111111111", "positions_angstrom": [[1.961, 8.549, 12.389], [7.337, 9.805, 10.184], [2.616, 7.54, 11.286], [6.634, 8.382, 7.392], [7.145, 4.783, 13.683], [3.826, 2.789, 8.707], [8.957, 10.067, 10.125], [9.465, 2.589, 8.16], [0.504, 2.255, 7.696], [9.94, 5.535, 14.196], [1.711, 7.727, 9.902], [0.215, 10.23, 7.654], [6.848, 8.832, 11.402], [9.564, 5.928, 5.973], [6.68, 0.748, 10.565], [0.152, 10.073, 6.018], [5.228, 4.239, 15.404], [7.125, 3.993, 11.081], [8.408, 1.641, 5.723], [4.251, 2.934, 7.168], [5.741, 6.997, 7.394], [5.134, 0.097, 12.686], [5.97, 5.375, 7.315], [7.142, 5.053, 6.251], [6.404, 6.516, 10.638], [5.689, 0.572, 5.985], [8.088, 7.968, 6.849], [10.138, 7.206, 8.283], [2.381, 4.5, 12.257], [3.606, 4.199, 13.253], [6.176, 4.989, 10.296], [8.391, 1.663, 7.358], [3.885, 3.208, 10.249], [6.766, 9.087, 8.834], [2.854, 0.858, 6.031], [1.548, 0.157, 5.359], [4.211, 0.313, 5.315], [1.024, 0.696, 9.873], [0.122, 7.475, 9.773], [3.574, 2.363, 15.132], [4.616, 4.614, 10.522], [10.297, 0.826, 12.097], [2.438, 3.488, 10.945], [4.683, 4.481, 6.868], [2.246, 8.7, 14.011], [5.739, 7.626, 11.583], [5.664, 7.262, 13.118], [9.382, 2.157, 9.734], [3.076, 2.492, 6.106], [7.462, 3.657, 12.63], [2.308, 6.033, 11.793], [6.43, 4.784, 8.751], [9.779, 7.298, 11.032], [9.149, 4.119, 7.764], [10.121, 4.032, 13.66], [2.651, 0.53, 7.641], [4.176, 7.886, 11.036], [9.586, 7.378, 6.75], [9.504, 0.503, 5.325], [8.792, 3.213, 5.324], [6.974, 1.133, 5.135], [4.491, 2.014, 11.143], [6.045, 9.573, 6.48], [5.779, 1.251, 11.829], [5.433, 1.809, 7.022], [8.686, 4.574, 6.27], [1.076, 3.854, 12.949], [9.962, 0.84, 10.566], [3.705, 3.977, 14.919], [1.196, 0.878, 8.275], [6.579, 2.262, 12.874], [10.424, 8.464, 5.852], [8.227, 2.59, 20.161], [1.356, 4.606, 19.472], [9.863, 3.084, 17.666], [0.348, 9.235, 16.814], [9.925, 1.26, 22.05], [2.912, 3.019, 19.528], [2.657, 5.026, 15.545], [2.926, 1.634, 18.178], [9.636, 9.487, 19.713], [10.008, 3.48, 19.686], [7.506, 9.738, 16.312], [6.362, 8.996, 19.77], [6.425, 5.039, 23.439], [3.898, 4.417, 18.554], [4.677, 8.991, 23.803], [1.024, 2.279, 20.23], [4.677, 7.623, 22.333], [9.201, 0.014, 17.631], [2.921, 3.789, 21.853], [6.425, 6.507, 22.044], [9.929, 3.788, 21.856], [9.925, 5.038, 23.442], [2.923, 1.26, 22.048], [6.448, 1.644, 19.515], [4.672, 3.742, 23.803], [1.178, 8.988, 23.805], [3.464, 7.717, 14.484], [9.924, 6.508, 22.048], [1.123, 7.862, 20.283], [1.177, 3.741, 23.815], [1.174, 0.93, 23.865], [8.175, 0.934, 23.864], [6.987, 8.494, 17.872], [8.172, 6.186, 23.862], [6.432, 3.786, 21.856], [4.676, 0.932, 23.857], [6.483, 2.13, 17.677], [4.676, 2.373, 22.332], [6.433, 9.036, 21.85], [9.672, 1.598, 16.388], [1.174, 7.622, 22.33], [1.174, 6.184, 23.862], [8.176, 7.625, 22.331], [0.866, 6.424, 18.951], [4.738, 2.432, 20.258], [7.807, 10.48, 19.855], [2.497, 9.042, 16.96], [9.849, 8.012, 18.264], [9.925, 10.285, 23.436], [4.683, 6.135, 18.655], [0.822, 6.433, 16.904], [6.85, 8.373, 15.024], [2.927, 6.508, 22.048], [6.428, 10.288, 23.435], [9.927, 9.037, 21.849], [4.7, 7.759, 20.088], [8.067, 6.727, 18.334], [9.52, 5.389, 18.83], [1.174, 2.375, 22.339], [8.177, 2.377, 22.337], [2.924, 10.284, 23.434], [8.18, 3.742, 23.814], [8.216, 7.876, 20.193], [2.779, 7.032, 18.444], [2.924, 5.037, 23.44], [6.429, 1.259, 22.045], [6.561, 5.809, 19.074], [4.677, 6.185, 23.865], [8.179, 8.991, 23.806], [2.738, 6.945, 16.293], [2.924, 9.036, 21.848], [9.241, 9.066, 15.578], [9.898, 4.963, 16.351], [5.999, 2.162, 15.676], [3.044, 0.643, 16.383], [2.102, 1.287, 12.571], [0.895, 9.997, 18.885], [2.843, 10.17, 14.23], [5.073, 9.226, 14.226], [9.351, 7.834, 13.499], [6.295, 6.147, 15.062], [5.386, 0.082, 15.864], [0.842, 0.592, 16.041], [2.803, 9.145, 19.473], [7.924, 1.156, 15.492], [1.013, 8.21, 14.899], [8.026, 5.954, 16.449], [4.74, 6.677, 16.711], [9.059, 3.4, 12.63], [5.132, 10.431, 19.327], [10.119, 3.159, 15.042]]}, "structure_after_r2SCAN": {"cell_angstrom": [10.5, 10.5, 29.0], "elements": "O Si Si Si O O O Si O O O O O O O Si O O Si Si O O Si O O Si O O Si O Si O Si O Si O O O Si O O O O O Si Si O O O Si O O O O Si O O Si O O O O O Si O Si O Si Si Si O O O O O Hf O Hf O O Hf Hf Hf Hf Hf O O O Hf O O O O Hf O Hf O O O O O O O O O O O O O Hf O Hf Hf O Hf Hf O O O O Hf Hf O O O Hf O O Hf O Hf Hf Hf O O O Hf O O O O Hf O O Yb Yb Yb Sr O O Yb Sr Yb O O Yb O O O O O O O", "tags": "1110101001101010110001001000111010000111111011110110101010000101001110101111211111112121212222212212122212221221222111112111222111222211221221211111111111111111111", "positions_angstrom": [[1.86, 8.529, 12.404], [7.268, 9.819, 10.216], [2.53, 7.527, 11.316], [6.634, 8.382, 7.392], [6.915, 4.862, 13.629], [3.826, 2.789, 8.707], [8.878, 10.131, 10.183], [9.465, 2.589, 8.16], [0.504, 2.255, 7.696], [9.725, 5.434, 14.276], [1.635, 7.686, 9.929], [0.215, 10.23, 7.654], [6.757, 8.821, 11.407], [9.564, 5.928, 5.973], [6.539, 0.729, 10.602], [0.152, 10.073, 6.018], [5.001, 4.167, 15.375], [7.066, 3.986, 11.078], [8.408, 1.641, 5.723], [4.251, 2.934, 7.168], [5.741, 6.997, 7.394], [4.966, 0.085, 12.727], [5.97, 5.375, 7.315], [7.142, 5.053, 6.251], [6.297, 6.511, 10.662], [5.689, 0.572, 5.985], [8.088, 7.968, 6.849], [10.138, 7.206, 8.283], [2.201, 4.468, 12.238], [3.376, 4.03, 13.252], [6.118, 4.982, 10.296], [8.391, 1.663, 7.358], [3.784, 3.208, 10.254], [6.766, 9.087, 8.834], [2.854, 0.858, 6.031], [1.548, 0.157, 5.359], [4.211, 0.313, 5.315], [0.988, 0.687, 9.862], [0.053, 7.44, 9.8], [3.32, 2.284, 15.185], [4.563, 4.589, 10.515], [10.297, 0.908, 12.11], [2.314, 3.524, 10.878], [4.683, 4.481, 6.868], [2.008, 8.642, 14.048], [5.619, 7.638, 11.585], [5.467, 7.292, 13.119], [9.374, 2.185, 9.731], [3.076, 2.492, 6.106], [7.274, 3.666, 12.659], [2.247, 6.018, 11.832], [6.43, 4.784, 8.751], [9.666, 7.275, 11.037], [9.149, 4.119, 7.764], [9.959, 3.946, 13.719], [2.651, 0.53, 7.641], [4.074, 7.904, 11.002], [9.586, 7.378, 6.75], [9.504, 0.503, 5.325], [8.792, 3.213, 5.324], [6.974, 1.133, 5.135], [4.325, 1.982, 11.148], [6.045, 9.573, 6.48], [5.613, 1.235, 11.854], [5.433, 1.809, 7.022], [8.686, 4.574, 6.27], [0.851, 3.868, 12.875], [9.942, 0.875, 10.588], [3.467, 3.894, 14.93], [1.196, 0.878, 8.275], [6.364, 2.292, 12.875], [10.424, 8.464, 5.852], [7.865, 2.532, 20.179], [0.985, 4.546, 19.488], [9.515, 3.001, 17.696], [0.054, 9.15, 16.839], [9.548, 1.22, 22.049], [2.537, 2.98, 19.562], [2.422, 4.963, 15.521], [2.546, 1.631, 18.182], [9.288, 9.405, 19.718], [9.632, 3.437, 19.713], [7.233, 9.689, 16.364], [6.027, 8.949, 19.782], [6.048, 4.999, 23.438], [3.527, 4.388, 18.616], [4.299, 8.951, 23.802], [0.642, 2.239, 20.242], [4.299, 7.583, 22.332], [8.898, -0.06, 17.644], [2.544, 3.749, 21.852], [6.048, 6.467, 22.043], [9.551, 3.748, 21.855], [9.547, 4.998, 23.441], [2.546, 1.22, 22.047], [6.084, 1.584, 19.579], [4.295, 3.702, 23.802], [0.8, 8.948, 23.804], [3.224, 7.659, 14.546], [9.547, 6.468, 22.048], [0.761, 7.788, 20.291], [0.8, 3.701, 23.814], [0.797, 0.891, 23.864], [7.798, 0.894, 23.863], [6.692, 8.446, 17.894], [7.794, 6.146, 23.861], [6.055, 3.747, 21.855], [4.299, 0.892, 23.856], [6.138, 2.101, 17.747], [4.298, 2.333, 22.331], [6.055, 8.996, 21.849], [9.423, 1.522, 16.42], [0.797, 7.583, 22.329], [0.797, 6.144, 23.862], [7.798, 7.585, 22.33], [0.535, 6.358, 18.954], [4.351, 2.364, 20.27], [7.468, 10.412, 19.862], [2.197, 8.954, 16.97], [9.518, 7.927, 18.263], [9.548, 10.245, 23.435], [4.355, 6.076, 18.7], [0.537, 6.354, 16.905], [6.559, 8.303, 15.109], [2.55, 6.468, 22.047], [6.05, 10.248, 23.434], [9.55, 8.997, 21.848], [4.36, 7.709, 20.099], [7.735, 6.668, 18.345], [9.186, 5.331, 18.814], [0.797, 2.336, 22.338], [7.8, 2.337, 22.336], [2.547, 10.244, 23.434], [7.803, 3.702, 23.813], [7.866, 7.816, 20.191], [2.447, 6.961, 18.473], [2.547, 4.997, 23.439], [6.051, 1.219, 22.044], [6.233, 5.756, 19.078], [4.3, 6.145, 23.864], [7.801, 8.951, 23.805], [2.458, 6.861, 16.326], [2.547, 8.996, 21.847], [8.959, 9.032, 15.59], [9.603, 4.869, 16.41], [5.74, 2.094, 15.754], [2.753, 0.562, 16.457], [2.089, 1.306, 12.687], [0.562, 9.887, 18.878], [2.625, 10.108, 14.304], [4.824, 9.192, 14.266], [9.027, 7.67, 13.58], [6.019, 6.115, 15.108], [5.146, 0.024, 15.916], [0.579, 0.497, 16.097], [2.452, 9.036, 19.52], [7.662, 1.122, 15.547], [0.736, 8.154, 14.873], [7.728, 5.888, 16.458], [4.438, 6.582, 16.759], [8.842, 3.318, 12.753], [4.808, 10.377, 19.333], [9.996, 3.058, 15.092]]}, "run_times": ["melt and quench of 2 cells with the learned potential PET-MAD, 64 runs (163 atoms): 2,283 to 5,986 s each on 4 vCPUs (AMD EPYC, Intel Xeon).", "r²SCAN relaxation in VASP, 127 runs (163 atoms): 1,312 to 5,011 s each on 16 vCPUs (AMD EPYC, Intel Xeon).", "HSE06 single point in VASP, 4 runs (163 atoms): 970 to 1,998 s each on 16 vCPUs (AMD EPYC)."]}